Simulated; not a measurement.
{"formula": "PtSe2", "space_group": "R-3m", "property": "electric field gradients and quadrupole couplings", "method": {"name": "r²SCAN+rVV10", "program": "dft", "known_error": "In our tests on 74 crystals, 83 quadrupole couplings of various elements lay typically 10% from the measured ones, and within 25% four times in five, though small ones can be far off."}, "notes": ["The gradients are for atoms at rest. Vzz is the tensor's principal value of largest size.", "Spin–orbit coupling is left out, which can move the gradients at and beside Pt. In our tests it moved some heavy elements' by next to nothing, and Bi's in Bi₂Se₃ by over half."], "caution": "The crystal's structure or ground state is in some doubt; see the notes after the results.", "structure": {"cell": {"a": 3.692, "c": 17.276}, "sites": [["Pt", "3a", 0, 0, 0], ["Se", "6c", 0, 0, 0.2568]], "relaxed_in": "r²SCAN+rVV10", "starting_structure": "a calculated one from the Open Quantum Materials Database"}, "values": {"sites": {"Pt": {"Vzz_1e21_V_per_m2": null}, "Se": {"Vzz_1e21_V_per_m2": -8.51, "asymmetry": 0.0, "Vzz_axis": "along c"}}}, "ground_state": {"method": "r²SCAN+rVV10", "program": "dft", "energy_above_hull_meV_per_atom": 10, "magnetic_order": "none"}, "notes_on_the_results": {"notes": ["In 10²¹ V/m², Vzz comes out as +8.21 (asymmetry 0.00) at Pt. That isn't given as a value, since it's what is left of large parts that cancel, on which our codes have disagreed.", "By Löwdin's projections, Se's p orbital along the axis of Vzz holds 1.51 electrons, and the two across it 1.40 each on average. These counts move charge from anions to cations, so they compare only between sites with like neighbours, and to about 0.03 electron. In our tests an imbalance of under 0.2 electron followed the gradient poorly.", "The remaining notes are on the crystal's structure and ground state.", "The crystal lies 10 meV per atom above another structure of this formula, a measured one (COD 1539198) in space group P-3m1.", "In r²SCAN+rVV10, a gap as narrow as this crystal's is often half the real one, or less."]}, "run_times": {"this_property": ["r²SCAN+rVV10 single point with electric field gradients (3 atoms, 675 k-points): 5 s on 4 vCPUs (AMD EPYC).", "r²SCAN+rVV10 single point (3 atoms, 675 k-points): 6 s on 4 vCPUs (AMD EPYC).", "Together these used 44 vCPU-seconds."]}}